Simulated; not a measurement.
{"formula": "FeV2Se4", "space_group": "Cm", "property": "band gap", "method": {"name": "HSE06, without phonons or spin–orbit coupling", "program": "dft", "known_error": "In our tests on 44 magnetic insulators of 3d metals, HSE06 missed the measured gap, mostly an edge of absorption, by 0.7 eV on average, and was usually too wide."}, "notes": ["The least direct gap is taken within one spin.", "HSE06's band edges were sought on its k-mesh, at points where the ground state's bands lie at or near their edges, and where its own levels pointed to a narrower gap. So a place that symmetry doesn't fix is usually taken from those bands, and is only rough.", "HSE06 can open a false gap in a magnetic chalcogenide, pnictide or intermetallic compound of V, Cr, Fe, Co or Ni that is really a metal, or make a real gap far too wide: in one of our tests three times the measured one.", "Coordinates of k are in the reciprocal axes of the conventional cell.", "The remaining notes are on the crystal's structure and ground state.", "r²SCAN's large moments can open a gap in a chalcogenide or pnictide of Fe, Co or Ni that is really a metal, as FeSe is, though a real gap may also be over twice as wide.", "r²SCAN can choose the wrong magnetic order, or give one to a crystal that really has none."], "structure": {"cell": {"a": 13.192, "b": 3.611, "c": 6.336, "beta": 116.96}, "sites": [["Fe", "2a", 0, 0, 0], ["V", "2a", 0.2584, 0, 0.3253], ["V", "2a", 0.516, 0, 0.6212], ["Se", "2a", 0.1473, 0, 0.8687], ["Se", "2a", 0.3701, 0, 0.7665], ["Se", "2a", 0.6212, 0, 0.3417], ["Se", "2a", 0.8952, 0, 0.3003]], "relaxed_in": "r²SCAN", "starting_structure": "a calculated one from the Materials Project"}, "values": {"band_gap_eV": 0.52, "gap_type": "indirect", "valence_top_at": "Γ", "conduction_bottom_at": "zone-boundary point k = (1, 0, 0)", "least_direct_gap_eV": 0.79, "least_direct_gap_at": "near k = (0.36, 0, 0.13)"}, "ground_state": {"method": "r²SCAN", "program": "dft", "energy_above_hull_meV_per_atom": 25, "band_gap_eV": 0.19, "magnetic_order": "ferrimagnetic"}, "notes_on_the_results": {"notes": ["Both edges belong to the spin of the negative moments."]}, "run_times": {"this_property": ["HSE06 single point with band energies, 3 runs (7 atoms, 48 k-points, spin-polarised): from 48 s (bands at 14 k-points) to 58 s (bands at 15 k-points) on 16 vCPUs (AMD EPYC), summing to 2.7 min.", "PBEsol+U single point, 6 runs (7 atoms, 30 k-points, spin-polarised): 9 to 19 s each on 4 vCPUs (AMD EPYC), summing to 88 s.", "PBEsol+U search for the lowest filling of the orbitals (7 atoms, 30 k-points, spin-polarised, light settings): 35 s on 4 vCPUs (AMD EPYC).", "HSE06 single point with band energies (7 atoms, 48 k-points, bands at 10 k-points, spin-polarised): 14 min on 16 vCPUs (AMD EPYC).", "Together these used 4.5 vCPU-hours."]}}